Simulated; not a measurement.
{"series": "Al(EtCp)(CH3)* → Al(CH3)* + (EtCp)* (EtCp is ethylcyclopentadienyl, C7H9), on the clean faces of conductors", "what_changes": "the face", "about": "These values are gathered from the members' own records, and the series may have further members that aren't given here. A pair of members is compared in the methods that have both. The methods disagree on it if two put it in opposite orders, each by more than any stated margin, and it's otherwise too close to tell if one is within that margin. Signs are counted likewise. A percentage is null where the mean size is within the margin. Agreement between methods doesn't show that they're right.", "quantities": [{"quantity": "the reaction's energy, in eV", "methods_and_checks": ["Plane-wave PAW DFT. rev-vdW-DF2 made the structures and vibrations, from starts that learned potentials proposed, and r²SCAN+rVV10, optB88-vdW and RPBE are single points on those structures. optB88-vdW is close kin to rev-vdW-DF2, so their agreement shows little, and RPBE has no dispersion, so it binds large fragments too weakly. A star marks what is adsorbed. Each fragment is alone in its cell on a clean face, where a film that grows is crowded and rough. Energies are electronic, with no zero-point energy unless they say so. Against 9 binding energies of H, O and small molecules on Ru, Rh and Ir, derived from measurements, the mean absolute error was 0.33 eV (29% of the mean size) in rev-vdW-DF2, 0.49 (43%) in r²SCAN+rVV10, 0.33 (29%) in optB88-vdW and 0.29 (25%) in RPBE. In rev-vdW-DF2, all of them were too strong. RPBE's error is mostly that of NH₃ and two alkanes, which it binds too weakly or not at all. In rev-vdW-DF2, 7 differences between them of over 0.2 eV (0.61 on average) were 25% off, and 100% had the right sign. So rev-vdW-DF2 missed our pass mark (0.2 eV and 25%, with differences under 50% off and 85% right in sign). Trends between faces are barely tested. No measured case had a halogen, a precursor or a large ligand, or was on Mo or a compound. In all 26 whole reactions that were checked against tabulated enthalpies (of metal halides, carbonyls and RuO₄), all four methods put the way from the gaseous precursor to the film too far uphill, by a mean 1.6 to 1.9 eV a molecule (47% to 57% of the mean size). Their spread doesn't show this error, and how it's shared among the steps is unknown."], "members": [{"member": "CoAl(110)", "note": "Al(EtCp)(CH3)* has a ring that lies on the slab, and holds its Al by only one carbon, so it's well on the way to splitting.", "rev-vdW-DF2": 0.03, "r²SCAN+rVV10": 0.18, "optB88-vdW": -0.04, "RPBE": -0.37}, {"member": "IrAl(110)", "note": "Al(EtCp)(CH3)* has a ring that lies on the slab, and holds its Al by only one carbon, so it's well on the way to splitting.", "rev-vdW-DF2": 0.03, "r²SCAN+rVV10": 0.15, "optB88-vdW": -0.04, "RPBE": -0.14}, {"member": "NiAl(100)", "note": "Al(EtCp)(CH3)* has a ring that lies on the slab, and holds its Al by only one carbon, so it's well on the way to splitting.", "rev-vdW-DF2": -1.21, "r²SCAN+rVV10": -1.4, "optB88-vdW": -1.16, "RPBE": -1.51}, {"member": "NiAl(110)", "rev-vdW-DF2": -0.05, "r²SCAN+rVV10": -0.26, "optB88-vdW": 0.15, "RPBE": 0.13}, {"member": "Ni₂Al₃(10-11)", "note": "Al(EtCp)(CH3)* has a ring that lies on the slab, and holds its Al by only one carbon, so it's well on the way to splitting.", "rev-vdW-DF2": -0.94, "r²SCAN+rVV10": -1.0, "optB88-vdW": -0.95, "RPBE": -1.07}, {"member": "RuAl(100)", "rev-vdW-DF2": 0.37, "r²SCAN+rVV10": 0.6, "optB88-vdW": 0.37, "RPBE": 0.08}, {"member": "RuAl(110)", "note": "Al(EtCp)(CH3)* has a ring that lies on the slab, and holds its Al by only one carbon, so it's well on the way to splitting.", "rev-vdW-DF2": -0.4, "r²SCAN+rVV10": -0.54, "optB88-vdW": -0.34, "RPBE": -0.59}], "agreement": {"margin": 0.05, "all methods but RPBE": {"on_each_member's_sign": {"agree": 4, "disagree": 1, "too_close_to_tell": 2}, "on_each_pair's_order": {"agree": 18, "disagree": 2, "too_close_to_tell": 1}}, "all methods": {"on_each_member's_sign": {"agree": 4, "disagree": 3}, "on_each_pair's_order": {"agree": 17, "disagree": 2, "too_close_to_tell": 2}}, "r²SCAN+rVV10 against rev-vdW-DF2": {"on_each_member's_sign": {"agree": 4, "disagree": 0, "too_close_to_tell": 3}, "on_each_pair's_order": {"agree": 20, "disagree": 0, "too_close_to_tell": 1}, "mean_difference": -0.0143, "mean_absolute_difference_as_percent_of_the_mean_size": 36.3, "mean_absolute_difference_in_changes_between_members_as_percent_of_their_mean_size": 31.8}, "optB88-vdW against rev-vdW-DF2": {"on_each_member's_sign": {"agree": 4, "disagree": 0, "too_close_to_tell": 3}, "on_each_pair's_order": {"agree": 18, "disagree": 2, "too_close_to_tell": 1}, "mean_difference": 0.0229, "mean_absolute_difference_as_percent_of_the_mean_size": 15.2, "mean_absolute_difference_in_changes_between_members_as_percent_of_their_mean_size": 15.9}, "RPBE against rev-vdW-DF2": {"on_each_member's_sign": {"agree": 4, "disagree": 0, "too_close_to_tell": 3}, "on_each_pair's_order": {"agree": 17, "disagree": 2, "too_close_to_tell": 2}, "mean_difference": -0.186, "mean_absolute_difference_as_percent_of_the_mean_size": 54.8, "mean_absolute_difference_in_changes_between_members_as_percent_of_their_mean_size": 30.9}}}, {"quantity": "the barrier, as the rise from the reactants to the highest of them, the top and the products, in eV", "methods_and_checks": ["Plane-wave PAW DFT. rev-vdW-DF2 made the structures and vibrations, from starts that learned potentials proposed, and r²SCAN+rVV10, optB88-vdW and RPBE are single points on those structures. optB88-vdW is close kin to rev-vdW-DF2, so their agreement shows little, and RPBE has no dispersion, so it binds large fragments too weakly. A star marks what is adsorbed. Each fragment is alone in its cell on a clean face, where a film that grows is crowded and rough. Energies are electronic, with no zero-point energy unless they say so. Against 15 barriers of small molecules on Ru, Rh, Ir and NiAl, derived from measurements (three are those of functionals that match molecular beams, one of them RPBE), the mean absolute error was 0.41 eV (46% of the mean size) in rev-vdW-DF2, 0.50 (55%) in r²SCAN+rVV10, 0.35 (39%) in optB88-vdW and 0.16 (18%) in RPBE. On average rev-vdW-DF2 put the 7 from the gas 0.56 eV (77%) too low, the 5 splittings on the surface 0.29 eV (31%) too low and the 3 recombinations 0.28 eV (22%) too high. In rev-vdW-DF2, 29 differences between them of over 0.2 eV (0.87 on average) were 58% off, and 86% had the right sign. So rev-vdW-DF2 missed our pass mark (0.2 eV and 25%, with differences under 50% off and 85% right in sign). RPBE met it. Trends between faces are barely tested. No measured case had a halogen, a precursor or a large ligand, or was on Mo or a silicide. In all 26 whole reactions that were checked against tabulated enthalpies (of metal halides, carbonyls and RuO₄), all four methods put the way from the gaseous precursor to the film too far uphill, by a mean 1.6 to 1.9 eV a molecule (47% to 57% of the mean size). Their spread doesn't show this error, and how it's shared among the steps is unknown."], "members": [{"member": "CoAl(110)", "note": "Al(EtCp)(CH3)* has a ring that lies on the slab, and holds its Al by only one carbon, so it's well on the way to splitting.", "rev-vdW-DF2": 0.49, "r²SCAN+rVV10": 0.65, "optB88-vdW": 0.44, "RPBE": 0.37}, {"member": "IrAl(110)", "note": "Al(EtCp)(CH3)* has a ring that lies on the slab, and holds its Al by only one carbon, so it's well on the way to splitting.", "rev-vdW-DF2": 0.31, "r²SCAN+rVV10": 0.4, "optB88-vdW": 0.24, "RPBE": 0.3}, {"member": "NiAl(100)", "note": "Al(EtCp)(CH3)* has a ring that lies on the slab, and holds its Al by only one carbon, so it's well on the way to splitting.", "rev-vdW-DF2": 0.37, "r²SCAN+rVV10": 0.36, "optB88-vdW": 0.42, "RPBE": 0.29}, {"member": "NiAl(110)", "r²SCAN+rVV10": 0.28, "optB88-vdW": 0.44, "RPBE": 0.53}, {"member": "Ni₂Al₃(10-11)", "note": "Al(EtCp)(CH3)* has a ring that lies on the slab, and holds its Al by only one carbon, so it's well on the way to splitting.", "rev-vdW-DF2": 0.11, "r²SCAN+rVV10": 0.21, "optB88-vdW": 0.08, "RPBE": 0.1}, {"member": "RuAl(100)", "note": "On the lowest proposed path DFT couldn't converge this step's saddle, so the barrier is only an estimate, which may be too high or too low.", "r²SCAN+rVV10": 1.33, "optB88-vdW": 0.79, "RPBE": 0.82}, {"member": "RuAl(110)", "note": "Al(EtCp)(CH3)* has a ring that lies on the slab, and holds its Al by only one carbon, so it's well on the way to splitting.", "rev-vdW-DF2": 0.07, "r²SCAN+rVV10": 0.08, "optB88-vdW": 0.07, "RPBE": 0.06}]}]}